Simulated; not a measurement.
{"formula": "La8Sn2Ge", "space_group": "C2/m", "property": "Bader charges", "method": {"name": "r²SCAN, with Bader's analysis of the density", "program": "our DFT code", "known_error": "In our tests on over 100 crystals, our DFT code's and VASP's mean charges of an element differed by 0.01 e in the median, and by about 0.3 e at most, in perchlorates, where our DFT code's match a calculation with all the electrons."}, "notes": ["Sites are numbered by element in the order of the structure's list, and are given only where an element's atoms differ by 0.05 e or more.", "A Bader charge is not an oxidation state: in a salt it's usually smaller, and in an alloy it also counts how the atoms share the space.", "Our own script averages the atoms' charges, and gives any maximum of the density on a bond between two like atoms of a non-metal or metalloid to those atoms.", "Electrons between the atoms, as in an electride, count as an atom's unless the density has a maximum there.", "The values leave out spin–orbit coupling."], "caution": "The crystal's structure or ground state is in some doubt; see the notes after the results.", "structure": {"cell": {"a": 19.76, "b": 5.391, "c": 7.048, "beta": 108.12}, "sites": [["La", "4i", 0.0855, 0, 0.4608], ["La", "4i", 0.1534, 0, 0.9942], ["La", "4i", 0.2791, 0, 0.6935], ["La", "4i", 0.4998, 0, 0.2305], ["Sn", "4i", 0.3313, 0, 0.2718], ["Ge", "2a", 0, 0, 0]], "relaxed_in": "r²SCAN", "starting_structure": "a calculated one from the Alexandria database"}, "values": {"mean_charges_e": {"La": 0.72, "Sn": -1.89, "Ge": -1.98}, "charges_of_unlike_sites_e": {"La1": 0.5, "La2": 0.87, "La3": 0.74, "La4": 0.77}, "mean_basin_volumes_Å3": {"La": 30.1, "Sn": 41.1, "Ge": 33.9}}, "ground_state": {"method": "r²SCAN", "program": "our DFT code", "energy_above_hull_meV_per_atom": 84, "magnetic_order": "ferromagnetic", "kind_of_order_is_decided_in_this_method": false}, "notes_on_the_results": {"notes": ["The remaining notes are on the crystal's structure and ground state.", "The magnetic order is undecided, since the lowest states are too close to rank with confidence. DFT often gives a metal weak moments that the real one lacks, so this one's may not be real."]}, "run_times": {"this_property": ["Our DFT code, r²SCAN single point with Bader charges (11 atoms, 280 k-points, spin-polarised): 1.8 min on 16 vCPUs (Intel Xeon)."]}}